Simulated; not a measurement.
{"material": "A monolayer of NbOBr₂, of NbOI₂'s type, at +1% biaxial strain", "series": ["A monolayer of NbOBr₂: the biaxial strain changes"], "method": "Plane-wave PAW DFT in VASP, with static nuclei and a dipole correction, for a free-standing layer. It's relaxed in r²SCAN+rVV10 at 700 eV and 8×6 k-points, and everything is relaxed again in each of r²SCAN, PBEsol and LDA. The strain is from each method's own relaxed lattice (positive is tensile), and is held. No larger cell was tried, so an antipolar or other form could lie lower. HSE06 gives single points on the r²SCAN+rVV10 structures, at 450 eV and 6×4 k-points. Levels are generalised Kohn–Sham ones, on the mesh and the lines of symmetry, or for HSE06 on its mesh and at the main method's edges and valleys. Spin–orbit coupling is left out unless it's named, and starts with spin were tried in r²SCAN+rVV10. The layer's type of structure is assumed, and it may never have been made in that form. The polar form is tested by shaking it and relaxing it again without symmetry, in one cell. A reversal is the same in every cell, on the polar form's lattice. Its path is a climbing-image elastic band without symmetry, by way of the lowest of several forms that lie midway between the polarities. Any other of those that lies under that band's top gets a band too, and the lowest top, to within 1%, is the barrier. It's tested for a lower way beside it, by its curvatures or, if it's a midway form, by a shake. HSE06's barrier is only the highest of its energies at the summits and wells of r²SCAN+rVV10's path, and not its own saddle's. Real layers switch by nuclei and moving walls, so the barrier gives no coercive field or Curie temperature. The FFT grids are set by hand, so that compared runs share them, and VASP warns wherever one is under its accurate size.", "definitions": "The layer has metal–oxygen chains along x, which halogens bridge along y, in a rectangular cell of 8 atoms. Its polar shift is the metals' along x, from midway between their oxygens. The pairing is the difference between the long and short metal–metal distances along y. The polarisation is the dipole per area, from Berry phases on the straight way from no shift, and the effective charge is a metal's share of that dipole over the shift. The barrier is the top of the path over the polar form, with that form's lattice held.", "known_errors": ["Against measurements, r²SCAN+rVV10's mean absolute error, as a share of their mean, is 0.4% for lattice constants (16 values; 8% in changes between like cases, with 15 of 16 the right way; mark met); 21% for polar displacements in the types of NbOI₂ and CuInP₂S₆ (8 values, mostly too low; 33% in changes between like cases, with 5 of 5 the right way; mark missed); 5% for the metals' pairing in NbOI₂'s type (3 values, mostly too high; 16% in changes between like cases, with 3 of 3 the right way; mark met); and it's right on whether one cell is polar, antipolar or centred for 17 of 17 compounds (mark met). The marks are our own, and were set beforehand. Nearly all those measurements are of bulk crystals, and some at room temperature. They don't include the lattices of SnS, SnSe, GeS or GeSe, on which the methods differ far more.", "Polarisations and barriers weren't checked against measurements. In an early sample of these monolayers, r²SCAN+rVV10's barriers differ from the RPA's by 4.6% (4 cases, mostly above, and 8% at worst). A barrier depends steeply on the lattice. Repeats with other shakes and four times the search found no lower form, and moved the relaxed barriers by up to 0.2 meV a cell in SnS, GeSe and In₂Se₃, and 2.5 meV (0.9%) in CuInP₂S₆.", "In an early sample, Quantum ESPRESSO differs from VASP by 0.1% (2 cases, mostly below, and 0.8% at worst) in the polarisation, and 3.0% (2 cases, and 47% at worst) in the barrier. Each such percentage is the sum of the differences' sizes over the sum of the values'. A later case can differ by more than the sample's worst.", "Band edges and gaps weren't checked against measurements. These methods' gaps, HSE06's included, are usually under a free layer's quasiparticle gap."], "verdict": {"r²SCAN+rVV10": "The polar form is a local minimum.", "r²SCAN": "The polar form is a local minimum.", "PBEsol": "The polar form is a local minimum.", "LDA": "The polar form is a local minimum.", "methods_agree_on_whether_it_has_a_stable_polar_form": "yes"}, "form_relaxed_from_a_polar_start": {"r²SCAN+rVV10": {"lattice_A": [3.908, 7.069], "thickness_A": 4.19, "polar_shift_A": 0.147, "pairing_A": 1.023}, "r²SCAN": {"lattice_A": [3.924, 7.103], "thickness_A": 4.18, "polar_shift_A": 0.162, "pairing_A": 1.033}, "PBEsol": {"lattice_A": [3.902, 7.035], "thickness_A": 4.15, "polar_shift_A": 0.137, "pairing_A": 0.993}, "LDA": {"lattice_A": [3.852, 6.972], "thickness_A": 4.13, "polar_shift_A": 0.084, "pairing_A": 0.975}, "r²SCAN+rVV10_bonds_A": ["Nb: 1 O at 1.81, 1 O at 2.10, 2 Br at 2.59, 2 Br at 2.69"], "tension_along_x_and_y_N_per_m": {"r²SCAN+rVV10": [1.11, 0.76], "r²SCAN": [1.01, 0.75], "PBEsol": [1.05, 0.71], "LDA": [1.26, 0.72]}, "polarisation_pC_per_m": {"r²SCAN+rVV10": 161.0, "r²SCAN": 172.0, "PBEsol": 156.0, "LDA": 103.0, "HSE06": 157.0}, "effective_charge_e": {"r²SCAN+rVV10": 9.4, "r²SCAN": 9.2, "PBEsol": 9.8, "LDA": 10.4, "HSE06": 9.2}, "gap_eV": {"r²SCAN+rVV10": 1.142, "r²SCAN": 1.171, "PBEsol": 0.841, "PBEsol with spin–orbit coupling": 0.837, "LDA": 0.713, "HSE06": 1.872}, "valence_and_conduction_edges_against_the_vacuum_above_eV": {"r²SCAN+rVV10": [-5.936, -4.794], "r²SCAN": [-5.919, -4.748], "PBEsol": [-5.614, -4.773], "PBEsol with spin–orbit coupling": [-5.606, -4.769], "LDA": [-5.812, -5.099], "HSE06": [-6.379, -4.507]}, "their_places": {"r²SCAN+rVV10": ["X", "Y"], "PBEsol with spin–orbit coupling": ["X", "Y"], "HSE06": ["X", "Y"]}}, "other_forms'_energies_on_that_lattice_meV_per_cell": {"with no polar shift": {"r²SCAN+rVV10": 75.46, "r²SCAN": 104.97, "PBEsol": 58.72, "LDA": 9.94, "HSE06": 135.39}, "with the cell's two metals shifted opposite ways": {"r²SCAN+rVV10": 10.45, "r²SCAN": 11.93, "PBEsol": 8.69, "LDA": 3.38}}, "reversal_with_the_lattice_held": {"barrier_meV_per_cell": {"r²SCAN+rVV10": 39.72, "r²SCAN": 54.51, "PBEsol": 31.13, "LDA": 5.88, "HSE06": 70.14}, "methods_agree_that_the_top_is_above_the_polar_form": "yes", "route": {"r²SCAN+rVV10": "By the form with the cell's two metals shifted opposite ways, with a top on each side of that.", "r²SCAN": "By the form with the cell's two metals shifted opposite ways, with a top on each side of that.", "PBEsol": "By the form with the cell's two metals shifted opposite ways, with a top on each side of that.", "LDA": "By the form with the cell's two metals shifted opposite ways, with a top on each side of that."}, "r²SCAN+rVV10_path": {"note": "The second half is the first one's image.", "distance_over_all_atoms_A": [0.0, 0.06, 0.11, 0.17, 0.25, 0.32], "energy_meV_per_cell": [0.0, 4.9, 24.2, 39.7, 18.1, 10.4], "polar_shift_A": [0.15, 0.14, 0.11, 0.07, 0.01, 0.0], "bonds_at_the_top_A": ["Nb: 1 O at 1.81, 1 O at 2.10, 2 Br at 2.59, 2 Br at 2.69", "Nb: 1 O at 1.95, 1 O at 1.96, 2 Br at 2.59, 2 Br at 2.68"], "largest_force_left_at_the_top_eV_per_A": 0.007}}, "r²SCAN+rVV10_structure_relaxed_from_a_polar_start": {"cell_A": [[3.9079, 0.0, 0.0], [0.0, 7.0688, 0.0], [0.0, 0.0, 19.0]], "fractional_positions": {"Nb": "0.0448 0.7862 0.5000; 0.0448 0.2138 0.5000", "O": "0.5072 0.7810 0.5000; 0.5072 0.2190 0.5000", "Br": "0.0031 0.0000 0.6102; 0.0031 0.0000 0.3898; 0.9958 0.5000 0.5925; 0.9958 0.5000 0.4075"}}, "run_times": ["r²SCAN+rVV10 relaxation in VASP, 5 runs (8 atoms): 481 to 1,854 s each on 16 vCPUs (AMD EPYC).", "r²SCAN+rVV10 single point and bands in VASP (8 atoms): 439 s on 32 vCPUs (Intel Xeon).", "r²SCAN+rVV10 relaxation in VASP, 3 runs (8 atoms): 548 to 1,655 s each on 32 vCPUs (AMD EPYC, Intel Xeon).", "r²SCAN+rVV10 elastic band in VASP, 3 runs (8 atoms): 1,989 to 3,934 s each on 32 vCPUs (AMD EPYC).", "r²SCAN+rVV10 Berry phases in VASP (8 atoms): 1,561 s on 32 vCPUs (AMD EPYC).", "r²SCAN relaxation in VASP, 3 runs (8 atoms): 417 to 1,747 s each on 16 vCPUs (AMD EPYC).", "r²SCAN single point and bands in VASP (8 atoms): 616 s on 32 vCPUs (AMD EPYC).", "r²SCAN relaxation in VASP, 3 runs (8 atoms): 655 to 1,131 s each on 32 vCPUs (AMD EPYC, Intel Xeon).", "r²SCAN elastic band in VASP, 3 runs (8 atoms): 1,946 to 3,540 s each on 32 vCPUs (AMD EPYC).", "r²SCAN Berry phases in VASP (8 atoms): 2,384 s on 32 vCPUs (AMD EPYC).", "PBEsol relaxation in VASP, 6 runs (8 atoms): 176 to 1,274 s each on 16 vCPUs (AMD EPYC, Intel Xeon).", "PBEsol single point and bands in VASP (8 atoms): 285 s on 32 vCPUs (AMD EPYC).", "PBEsol single point and bands with spin–orbit coupling in VASP (8 atoms): 1,595 s on 32 vCPUs (AMD EPYC).", "PBEsol elastic band in VASP, 2 runs (8 atoms): 1,873 to 2,172 s each on 32 vCPUs (AMD EPYC).", "PBEsol Berry phases in VASP (8 atoms): 534 s on 32 vCPUs (Intel Xeon).", "LDA relaxation in VASP, 6 runs (8 atoms): 260 to 1,390 s each on 16 vCPUs (AMD EPYC, Intel Xeon).", "LDA single point and bands in VASP (8 atoms): 486 s on 32 vCPUs (AMD EPYC).", "LDA elastic band in VASP, 2 runs (8 atoms): 1,871 to 2,634 s each on 32 vCPUs (AMD EPYC).", "LDA Berry phases in VASP (8 atoms): 497 s on 32 vCPUs (AMD EPYC).", "HSE06 single point in VASP, 4 runs (8 atoms): 809 to 1,635 s each on 32 vCPUs (AMD EPYC, Intel Xeon).", "r²SCAN+rVV10 single points with spin in VASP (8 atoms): 1,108 s on 32 vCPUs (Intel Xeon).", "r²SCAN+rVV10 single points with spin in VASP (8 atoms): 1,387 s on 16 vCPUs (Intel Xeon).", "HSE06 Berry phases in VASP (8 atoms): 2,302 s on 16 vCPUs (AMD EPYC)."]}